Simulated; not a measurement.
{"formula": "CaSiN2", "space_group": "Pbca", "property": "relaxed structure and ground state", "method": {"name": "optB88-vdW", "program": "VASP 6.6.1", "in_general": "The crystal is relaxed with density functional theory in VASP, a plane-wave PAW code, using optB88-vdW, a nonlocal van der Waals functional, with spin. DFT starts from a learned potential's guess (PET-MAD or PET-OMat) where that lies near the starting structure, and from the starting structure too where the guess goes far. A few collinear magnetic orders are tried wherever a moment survives, and the relaxation keeps the starting symmetry unless such an order lowers it. All this is at 0 K, for perfectly ordered crystals, without zero-point energy, spin–orbit coupling or a Hubbard U. VASP gives the energies, forces and stresses, and our own optimiser moves the atoms and the cell, with the stress corrected for the finite cutoff."}, "values": {"volume_Å3_per_atom": 12.17, "density_g_per_cm3": 3.28, "formation_energy_eV_per_atom": -1.421, "band_gap_eV": 3.55, "least_direct_gap_eV": 3.55, "magnetic_order": "none"}, "structure": {"cell": {"a": 5.131, "b": 10.213, "c": 14.859}, "sites": [["Ca", "8c", 0.1539, 0.2261, 0.1878], ["Ca", "8c", 0.2402, 0.5081, 0.5651], ["Si", "8c", 0.1829, 0.2297, 0.4373], ["Si", "8c", 0.2256, 0.517, 0.812], ["N", "8c", 0.0982, 0.5231, 0.215], ["N", "8c", 0.1517, 0.7243, 0.0365], ["N", "8c", 0.1968, 0.5715, 0.4099], ["N", "8c", 0.2249, 0.1816, 0.8374]], "relaxed_in": "optB88-vdW", "starting_structure": "a measured one from the Crystallography Open Database", "before_relaxation": {"space_group": "Pbca", "cell": {"a": 5.123, "b": 10.207, "c": 14.823}, "sites": [["Ca", "8c", 0.1538, 0.2259, 0.1876], ["Ca", "8c", 0.2414, 0.5097, 0.565], ["Si", "8c", 0.1828, 0.23, 0.4372], ["Si", "8c", 0.2265, 0.5166, 0.8121], ["N", "8c", 0.0949, 0.5226, 0.2155], ["N", "8c", 0.1495, 0.7239, 0.0354], ["N", "8c", 0.1972, 0.5732, 0.409], ["N", "8c", 0.2238, 0.1798, 0.8382]]}}, "measured": ["Measured at 150 K: a = 5.123 Å, b = 10.207 Å and c = 14.823 Å (Gál et al., Inorganic Chemistry, 2004; COD 4311197). The relaxed volume is 0.5% larger. In the measured cell, the relaxed fractional coordinates put every atom within 0.03 Å of its measured place."], "notes_on_the_results": {"notes": ["Relaxed CaSiN₂: space group Pbca, 64 atoms in the primitive cell, 12.17 Å³ per atom, 3.28 g/cm³", "Neighbours: Ca1 has 8 N (4 at 2.42 to 2.47 and 4 at 2.80 to 3.10 Å), 1 Ca at 3.04 Å and 2 Si at 3.05 and 3.12 Å [2 more N at 3.72 to 3.74 Å]. Ca2 has 6 N (4 at 2.40 to 2.47 and 2 at 2.80 to 3.02 Å) and 1 Si at 2.98 Å [1 more N at 3.31 Å]. Si1 and Si2 have 4 N at 1.74 to 1.78 Å [SiN₄ tetrahedron, angles 103 to 121°]. N1 and N3 have 2 Si at 1.75 to 1.78 Å (125 to 129° apart) and 4 Ca (2 at 2.40 to 2.47 and 2 at 2.80 to 3.07 Å). N2 and N4 have 2 Si at 1.74 to 1.76 Å (130 to 134° apart) and 3 Ca (2 at 2.42 to 2.47 and 1 at 2.80 to 3.10 Å). The shortest Si–Si distance is 3.14 Å.", "Formation energy: −1.421 eV per atom, from fcc Ca (space group Fm-3m), Si (space group Fd-3m) and N₂ molecules.", "Magnetism: no moments survive from a start with parallel spins.", "Band gap (optB88-vdW): 3.55 eV, direct, at Γ. The valence bands are as high at a point near k = (0.15, 0, 0), to within 0.01 eV. Here k is in the reciprocal axes of the conventional cell."]}, "run_times": {"this_calculation": ["The learned potential PET-MAD, first guess at the structure, which DFT may not use (64 atoms): 13 s on 4 vCPUs (Intel Xeon).", "VASP, optB88-vdW single point, 2 runs (64 atoms): 5.1 min (6 k-points, spin-polarised, light settings) and 11 min (30 k-points) on 32 vCPUs (AMD EPYC).", "The learned potential PET-OMat, finite-difference Hessian to precondition DFT's relaxation (64 atoms): 15 s on 4 vCPUs (AMD EPYC).", "VASP, optB88-vdW relaxation (64 atoms, 6 k-points, 4 steps): 17 min on 32 vCPUs (AMD EPYC).", "VASP, optB88-vdW single point with band energies (64 atoms, 16 k-points, bands at 48 k-points): 25 min on 32 vCPUs (Intel Xeon).", "Together these used 31 vCPU-hours."]}}